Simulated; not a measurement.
{"formula": "ScIr", "space_group": "Pm-3m", "property": "relaxed structure and ground state", "method": {"name": "LAK", "program": "VASP 6.6.1", "in_general": "The crystal is relaxed with density functional theory in VASP, a plane-wave PAW code, using LAK, a meta-GGA functional, with spin. DFT starts from a learned potential's guess (PET-MAD or PET-OMat) where that lies near the starting structure, and from the starting structure too where the guess goes far. A few collinear magnetic orders are tried wherever a moment survives, and the relaxation keeps the starting symmetry unless such an order lowers it. All this is at 0 K, for perfectly ordered crystals, without zero-point energy, spin–orbit coupling, a Hubbard U or long-range dispersion forces. VASP gives the energies, forces and stresses, and our own optimiser moves the atoms and the cell, with the stress corrected for the finite cutoff."}, "structure": {"cell": {"a": 3.243}, "sites": [["Sc", "1a", 0, 0, 0], ["Ir", "1b", 0.5, 0.5, 0.5]], "relaxed_in": "LAK", "starting_structure": "a measured one from the Crystallography Open Database", "before_relaxation": {"space_group": "Pm-3m", "cell": {"a": 3.206}, "sites": [["Sc", "1a", 0, 0, 0], ["Ir", "1b", 0.5, 0.5, 0.5]]}}, "values": {"volume_Å3_per_atom": 17.05, "density_g_per_cm3": 11.55, "formation_energy_eV_per_atom": -1.169, "band_gap_eV": 0.0, "magnetic_order": "none"}, "measured": ["Measured at an unlisted temperature: a = 3.206 Å (Transactions of the Metallurgical Society of AIME 224, 1082, 1962; COD 1537629). The relaxed volume is 3.5% larger."], "notes_on_the_results": {"notes": ["Relaxed ScIr: space group Pm-3m, 2 atoms in the primitive cell, 17.05 Å³ per atom, 11.55 g/cm³", "Neighbours: Sc has 8 Ir at 2.81 Å and 6 Sc at 3.24 Å. Ir has 8 Sc at 2.81 Å and 6 Ir at 3.24 Å.", "Formation energy: −1.169 eV per atom, from hcp Sc (space group P6_3/mmc, ferromagnetic in LAK, unlike the real metal) and fcc Ir (space group Fm-3m).", "Magnetism: no moments. Weak ones appear on a coarse mesh of k-points, but not on the finest.", "Band gap (LAK): none, as the valence and conduction bands overlap, by at least 0.57 eV. The density of states at the Fermi level, averaged over about 0.1 eV, is 0.15 per eV per atom."]}, "run_times": {"this_calculation": ["VASP, LAK single point, 3 runs (2 atoms, light settings): from 20 s (1,372 k-points) to 43 s (1,372 k-points, spin-polarised) on 4 vCPUs (Intel Xeon), summing to 96 s.", "The learned potential PET-OMat, finite-difference Hessian to precondition DFT's relaxation, 5 runs (2 atoms): 4 to 5 s each on 4 vCPUs (AMD EPYC), summing to 24 s.", "VASP, LAK relaxation, 3 runs (2 atoms, 3 steps): from 98 s (3,456 k-points) to 3.0 min (1,372 k-points, spin-polarised) on 4 vCPUs (Intel Xeon), summing to 7.1 min.", "VASP, LAK relaxation, 2 runs (2 atoms, 3,456 k-points, spin-polarised, 3 steps): 3.5 to 4.0 min each on 16 vCPUs (AMD EPYC).", "VASP, LAK single point with band energies (2 atoms, 1,372 k-points, bands at 520 k-points): 2.0 min on 4 vCPUs (Intel Xeon).", "Together these used 2.7 vCPU-hours."]}}